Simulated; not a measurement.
{"formula": "Mg2Rh2Ga3", "space_group": "C2/m", "property": "orbital make-up of the electronic states", "method": {"name": "r²SCAN, with Löwdin's projections of the states", "program": "our DFT code", "known_error": "In our tests on 61 crystals, our DFT code and VASP agreed within 0.05 eV on a centre and 1 point on a share nine times in ten, but another choice of orbitals often changes a share by 10 to 60% of itself, and typically moves a centre by 0.1 eV, or by 0.3 for an early metal's d and 0.7 for a metal's p."}, "notes": ["Our DFT code projects the states on free atoms' orbitals, made orthogonal by Löwdin's method, and our own script averages over energy, so counts and shares are approximate.", "A shell's centre is the mean energy of the middle 80% of its filled states, over all its element's atoms, and its marks are the means around their 10% and 90% points. Its count includes its share of the bonds, so a formally empty shell has one too.", "Energies are from the Fermi level, and states are counted down to −12 eV, or −17 for Ga 4s and Ga 4p. A shell may have gaps between its marks, so its centre is a mean and needn't be a level. Weight in a distant band can pull a mark far out, and the centre too.", "Densities of states are of both spins, and are converged to about 5%, except beside narrow peaks and in dips. Those at the Fermi level are averaged over about 0.1 eV, so beside a steep edge they take in its tail.", "The rest of the states lies in shells that aren't named, such as most elements' outer s, or in no orbital, as between the atoms. Most metals' empty p shells aren't projected on, so their neighbours' counts and shares take in part of that weight."], "values": {"filled_shells": {"Rh 4d": {"electrons_per_atom": 8.6, "centre_eV": -2.58, "lower_mark_eV": -4.4, "upper_mark_eV": -1.1}, "Ga 4s": {"electrons_per_atom": 1.2, "centre_eV": -6.61, "lower_mark_eV": -9.2, "upper_mark_eV": -2.0}, "Ga 4p": {"electrons_per_atom": 2.4, "centre_eV": -3.41, "lower_mark_eV": -7.3, "upper_mark_eV": -0.6}}, "states_at_the_fermi_level_per_eV_per_atom": 0.32, "mean_states_per_eV_per_atom_in_ranges_from_the_fermi_level": {"−1.5 to 0 eV": 0.5, "−0.3 to 0 eV": 0.36, "0 to 0.3 eV": 0.29, "0 to 1.5 eV": 0.28}, "shares_at_the_fermi_level_percent": {"Ga 4p": 45, "Rh 4d": 33, "Ga 4s": 7, "the rest": 15}, "states_at_the_fermi_level_per_eV_per_atom_of_its_element": {"Rh 4d": 0.37, "Ga 4s": 0.051, "Ga 4p": 0.33}}, "structure": {"cell": {"a": 9.483, "b": 3.807, "c": 6.889, "beta": 111.04}, "sites": [["Mg", "4i", 0.3508, 0, 0.204], ["Rh", "4i", 0.3628, 0, 0.7955], ["Ga", "2a", 0, 0, 0], ["Ga", "4i", 0.1345, 0, 0.4567]], "relaxed_in": "r²SCAN", "starting_structure": "a calculated one from the Open Quantum Materials Database"}, "ground_state": {"method": "r²SCAN", "program": "our DFT code", "energy_above_hull_meV_per_atom": 27, "magnetic_order": "none"}, "notes_on_the_results": {"notes": ["Within 1.5 eV of the Fermi level the density of states, per eV and atom and averaged over about 0.1 eV, is highest (0.74) at −1.25 eV. Within 1.5 eV of the Fermi level it is lowest (0.25) at +0.35 eV."]}, "run_times": {"this_property": ["Our DFT code, r²SCAN single point with density of states (7 atoms, 600 k-points, 3,610-point k-mesh for the density of states): 37 s on 16 vCPUs (AMD EPYC)."]}}